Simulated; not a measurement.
{"formula": "Li2AgBi3Se6", "space_group": "C2/m", "property": "refractive index and optical absorption", "method": {"name": "r²SCAN by independent particles, moved to HSE06's gap, without excitons, local fields, phonons or spin–orbit coupling", "program": "dft", "known_error": "In our tests on 54 crystals with direct gaps over 1.2 eV, it missed the refractive index measured below the gap by 3% on average, while Abbe numbers were about a quarter too high, and absorption near the edge was often only half the measured."}, "notes": ["If p, d or f levels of Bi form a band edge, spin–orbit coupling mixes them, which can brighten a weak or forbidden transition, though not one that parity forbids, and can shrink the spread between polarisations.", "The onsets share the error of HSE06's gap. In our tests on 56 compounds of Tl, Pb or Bi, HSE06 without spin–orbit coupling missed the measured gap by 0.5 eV on average, and was usually too wide.", "Coordinates of k are in the reciprocal axes of the conventional cell.", "The remaining notes are on the crystal's structure and ground state.", "r²SCAN puts Cu's and Ag's filled d levels too high, so such a compound's gap is typically 0.6 to 1.1 eV too narrow, and can close.", "With spin–orbit coupling a gap in r²SCAN is usually too narrow, so it needn't be nearer the real one than the gap without."], "caution": "Some of these results are doubtful; see the notes after them.", "structure": {"cell": {"a": 17.895, "b": 4.133, "c": 8.149, "beta": 102.08}, "sites": [["Li", "4i", 0.3341, 0, 0.6678], ["Ag", "2a", 0, 0, 0], ["Bi", "2c", 0, 0, 0.5], ["Bi", "4i", 0.3326, 0, 0.1662], ["Se", "4i", 0.1673, 0, 0.0952], ["Se", "4i", 0.169, 0, 0.5792], ["Se", "4i", 0.4951, 0, 0.7562]], "relaxed_in": "r²SCAN", "starting_structure": "a calculated one from the Alexandria database"}, "values": {"refractive_index_at_long_wavelengths": 3.67, "electronic_permittivity": 13.5, "refractive_index_at_589_nm": 4.95, "refractive_index_at_589_nm_by_polarisation": {"at 21° from a": 4.55, "at 33° from c": 5.04, "along b": 5.24}, "birefringence_at_long_wavelengths": 0.162, "birefringence_at_589_nm": 0.682, "abbe_number": null, "onset_of_direct_absorption_at_1_per_μm_eV": 1.67, "onset_above_band_gap_eV": 0.61, "onset_of_direct_absorption_at_10_per_μm_eV": 2.05, "direct_absorption_at_589_nm_per_μm": 12, "efficiency_of_an_ideal_solar_cell_0.5_μm_thick_by_direct_absorption_percent": 17.3}, "ground_state": {"method": "r²SCAN", "program": "dft", "energy_above_hull_meV_per_atom": 0, "magnetic_order": "none"}, "notes_on_the_results": {"notes": ["Every transition is moved up by 0.19 eV, which makes the least direct gap 1.46 eV, as in HSE06. The band gap in HSE06 is 1.06 eV, and without phonons nothing is absorbed between the two.", "The transition across r²SCAN's least direct gap, at the zone-boundary point k = (1, 0, −0.5), is weak: its Kane energy 2|p|²/m is 0.88 eV, as a mean over polarisations. The first transition at that point whose mean Kane energy is 1 eV or more lies 0.81 eV higher.", "Some polarisation reaches 1 per μm at 1.49 eV, and at 1.85 eV all of them do, a spread of 0.36 eV. The first polarisation lies at 37° from c and the last along b, 90° apart.", "Up to 8 eV, the mean ε₂, smoothed by 0.1 eV, has peaks of 30 at 3.3 eV and 3.2 at 6.7 eV.", "Light of 589 nm lies above the direct gap, so the index there is the real part of a complex one, which we haven't tested and which can change fast with the wavelength. The mean index rises by 0.6776 from 656 to 486 nm, for an Abbe number of 5.8, which doesn't count, since the crystal absorbs at or near those wavelengths.", "Sunlight (AM1.5G) offers 45.4 mA/cm² above the band gap of 1.06 eV, of which a film 500 nm thick on a mirror, with no reflection at its front, absorbs 25.1 by direct transitions. With only the radiative loss of a perfect absorber with that gap, a film's efficiency would be 17.3%. With so indirect a gap a real film also absorbs with a phonon's help, as silicon does, and could be far more efficient.", "Spin–orbit coupling, which is left out, narrows the least direct gap by 0.58 eV, and may move the onsets by as much. A solar cell's efficiency could be far from this one."]}, "run_times": {"this_property": ["HSE06 single point with band energies (12 atoms, 64 k-points, bands at 6 k-points): 43 s on 16 vCPUs (Intel Xeon).", "r²SCAN single point with independent-particle optics (12 atoms, 60 k-points, 30-point k-mesh for the optics, 138 bands, k·p interpolation between the k-points): 92 s on 4 vCPUs (Intel Xeon).", "r²SCAN single point with independent-particle optics (12 atoms, 60 k-points, 1 k-point for the optics, 19 empty bands): 31 s on 4 vCPUs (Intel Xeon).", "Together these used 20 vCPU-minutes."]}}